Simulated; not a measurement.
{"material": "amorphous SiO₂/largely crystalline HfO₂ with an oxide layer of 50% Eu and 50% Lu, at 10.9×10¹⁴ cations/cm²", "family": "thinner and thicker dipole layers between amorphous silica and largely crystalline hafnia", "design": {"dopant": "Eu", "codopant": "Lu", "share": 50, "cations": 12}, "added_cations_1e14_per_cm2": {"Eu": 5.44, "Lu": 5.44}, "method": "Learned potentials made this structure. NEP89 quenched the two films, and PET-MAD relaxed them, and then, with every mass set to 25 u, melted the middle of the stack at 5000 K, held it at 3200 K for 4.5 ps, cooled it to 1400 K in 9 ps and then to 100 K, and relaxed it. r²SCAN in VASP at 420 eV (PAW, Γ point, dipole correction) then relaxed it for up to 12 steps, towards 0.12 eV/Å. Atoms tagged 0 stayed where the potentials put them, and those tagged 2 moved as one body. A threshold shift is the vacuum step of a blank, which is the same stack with a layer of HfO₂, less this stack's. The learned potential is poor for open 4f shells, so it melted Y in place of Eu, and only the DFT relaxation tells the two apart. There Eu is trivalent, with its 4f electrons held in the core, so their levels are left out of the gap. Our DFT code has no PAW file of Eu, Gd or Yb with 4f in the core, so VASP calculated these cells. The undoped ones are our DFT code's. The blank's layer has as many cations as this one. What HSE06 adds to the blank is taken from a blank with eight. No cell was tested for whether bonds still join the silica to the hafnia.", "check_against_measurements": "At this dose the method failed its check. With La, Al and Y, mean shifts from the blank were 0.37 V off, where predicting no shift gives 0.29, though the three came out in the measured order. From the stack with no layer, which wasn't the check's zero, they were 0.20 V off. The measured values were interpolated or scaled from other doses, and the other elements and quantities are unchecked at this one. No measured shift was compared for Eu. No measured shift was compared for Lu.", "limits": "There is no silicon channel, gate metal or fixed charge, and the layer was put at the interface by hand. The potentials have no explicit long-range electrostatics. PET-MAD's energies favour large dipoles more than r²SCAN's do, so it probably exaggerates differences between layers. The slab's free faces can set its gap. The melt's height is fixed by an assumed volume for each oxide, which the added thickness mostly repeats.", "note": "This is one small glass. Its step scatters from glass to glass by 0.6 to 1.2 V, depending on the layer, so only the mean of many is a prediction. A state's shares are of its weight inside VASP's PAW spheres, and another division would give other shares.", "zero_of_the_shifts": "The blank only adds HfO₂ to HfO₂, which should shift nothing, yet its vacuum step lies 0.41 ± 0.05 V from that of the stack with no layer, for an unknown cause. So the zero of these shifts is unsure by about that much, and those from the blank were mostly more negative than the measured ones.", "threshold_shift_of_all_cells_V": {"mean": -0.545, "standard_error": 0.083, "cells": 128, "mean_from_the_stack_with_no_layer": -0.135}, "r2SCAN": {"vacuum_step_hafnia_less_silica_eV": -1.611, "slab_gap_eV": 4.083, "highest_filled_state_shares": {"O": 0.93, "Si": 0.01, "Hf": 0.0, "Eu": 0.0, "Lu": 0.06}, "lowest_empty_state_shares": {"O": 0.19, "Si": 0.0, "Hf": 0.57, "Eu": 0.23, "Lu": 0.0}, "threshold_shift_V": 0.003, "largest_force_left_eV_per_angstrom": 0.292, "dopants": {"Eu": {"effective_coordination_number": 5.81, "oxygen_bond_angstrom": 2.352, "share_of_its_oxygens_on_Si": 0.34, "share_of_its_oxygens_on_Hf": 0.69}, "Lu": {"effective_coordination_number": 5.25, "oxygen_bond_angstrom": 2.201, "share_of_its_oxygens_on_Si": 0.6, "share_of_its_oxygens_on_Hf": 0.43}}, "Si_O_Si_bridges": 39, "oxygens_on_one_Si": 18, "O_O_bonds": 0}, "structure_from_the_learned_potentials": {"cell_angstrom": [10.5, 10.5, 31.0], "elements": "O Si O O O O Si O O O Si O O O Si O O Si O Si O Si O O O Si O Si Si O Si Si O O O O Si O O O O O Si O O O O O Si Si Si Si O O O O O O O O Si O O Si Si Si O O Si O Si O Hf O O O Hf Hf Hf O O O Hf Hf O O O Hf Hf O O Hf O O O O Hf O O Hf Hf Hf O O O O O O Hf O Hf O O O O O Hf O Hf Hf O Hf O Hf O O O O O O Hf O Hf O O O O O Hf Hf O O O O O Eu O O Lu O O O Eu O Lu Eu Lu O Lu O Lu O Eu O O Eu O O O Lu Eu O O O", "tags": "101011110110010110111010100010111101110000100001001010100100000101101100222222211122122112121111122112221122211121212121212121212211221212111211111111111111111111111111111111", "positions_angstrom": [[5.983, 6.295, 15.899], [9.276, 6.598, 8.988], [1.506, 9.9, 10.893], [2.996, 5.014, 5.27], [6.709, 1.217, 11.292], [10.43, 7.783, 12.193], [8.804, 4.917, 14.26], [10.432, 10.479, 12.732], [1.563, 6.036, 7.002], [8.832, 6.313, 10.51], [8.69, 2.267, 15.733], [9.256, 2.443, 7.555], [2.486, 1.594, 8.995], [7.264, 2.642, 16.427], [8.118, 1.306, 7.444], [8.983, 10.33, 10.544], [4.668, 2.83, 12.101], [5.619, 5.34, 8.542], [3.962, 0.585, 11.207], [3.192, 9.766, 10.652], [0.822, 10.386, 17.27], [3.418, 9.474, 7.525], [2.859, 1.703, 13.564], [8.483, 7.932, 8.469], [3.263, 9.655, 14.342], [4.455, 5.193, 5.973], [5.246, 6.572, 5.611], [1.819, 4.564, 6.338], [0.747, 1.446, 17.457], [4.248, 5.209, 7.631], [3.919, 0.628, 14.239], [1.416, 2.524, 9.828], [2.708, 4.191, 13.516], [8.392, 0.764, 15.186], [0.328, 7.123, 8.934], [5.139, 6.655, 13.483], [10.479, 0.188, 11.123], [2.198, 3.134, 11.117], [0.644, 3.569, 8.842], [4.739, 2.2, 7.688], [10.146, 8.079, 6.56], [4.772, 8.794, 6.949], [9.168, 6.805, 12.038], [6.522, 4.073, 8.022], [7.016, 1.912, 6.41], [3.622, 9.763, 9.127], [6.17, 6.789, 8.069], [6.537, 9.315, 10.302], [5.922, 2.996, 6.931], [5.887, 7.631, 6.696], [7.376, 0.191, 10.169], [8.675, 8.676, 7.044], [4.513, 1.374, 15.581], [8.685, 10.321, 7.092], [0.241, 1.63, 10.474], [0.257, 4.085, 6.235], [2.465, 3.141, 6.859], [7.86, 7.653, 12.578], [2.119, 8.528, 7.378], [7.323, 1.287, 8.859], [10.026, 3.853, 7.688], [3.101, 0.407, 6.792], [5.366, 3.873, 5.671], [5.799, 5.501, 14.411], [0.922, 7.451, 7.44], [5.236, 1.31, 11.904], [5.088, 4.19, 15.03], [9.201, 5.213, 8.089], [3.077, 3.058, 12.474], [5.506, 5.69, 10.125], [3.167, 1.871, 7.54], [7.318, 8.254, 6.206], [9.668, 2.396, 24.2], [8.313, 9.4, 25.66], [3.062, 5.896, 25.67], [8.312, 5.896, 25.662], [9.68, 5.895, 24.193], [7.011, 4.144, 25.299], [9.68, 9.397, 24.191], [5.564, 2.987, 19.218], [6.705, 10.403, 20.539], [0.089, 8.308, 19.466], [1.766, 7.646, 25.3], [7.018, 7.647, 25.291], [0.36, 8.604, 14.817], [8.254, 0.66, 23.71], [5.863, 2.398, 25.728], [6.391, 0.364, 16.147], [10.393, 7.649, 21.341], [3.004, 4.138, 23.719], [1.527, 10.206, 21.239], [1.758, 0.648, 25.307], [9.551, 5.926, 22.113], [9.145, 0.549, 19.632], [7.964, 5.605, 18.127], [9.591, 9.356, 22.093], [7.271, 1.69, 19.724], [0.61, 2.396, 25.73], [5.533, 4.144, 23.915], [8.7, 4.06, 21.476], [5.326, 3.927, 21.095], [4.428, 5.896, 24.198], [0.284, 4.144, 23.917], [5.872, 5.901, 25.72], [0.184, 4.402, 20.478], [1.806, 2.321, 21.474], [3.017, 7.648, 23.716], [5.532, 0.65, 23.915], [4.416, 2.398, 24.207], [4.356, 2.442, 22.068], [3.218, 0.716, 21.587], [4.333, 5.694, 22.036], [5.874, 9.395, 25.721], [6.95, 2.728, 21.462], [5.543, 7.648, 23.904], [1.727, 6.575, 21.509], [7.011, 0.649, 25.299], [9.644, 2.345, 22.085], [4.428, 9.398, 24.199], [8.83, 9.154, 18.975], [3.054, 2.399, 25.688], [3.635, 7.505, 21.452], [8.255, 4.137, 23.711], [1.85, 4.416, 21.552], [0.621, 5.9, 25.724], [4.193, 9.426, 22.075], [3.062, 9.399, 25.672], [6.983, 5.205, 21.097], [0.284, 0.651, 23.916], [3.003, 0.66, 23.721], [6.835, 6.574, 19.629], [6.968, 9.037, 15.29], [1.76, 4.143, 25.306], [8.305, 2.398, 25.679], [4.948, 9.609, 16.873], [0.295, 7.647, 23.907], [5.209, 5.804, 18.787], [8.268, 7.648, 23.706], [0.2, 1.107, 20.868], [3.098, 6.09, 18.222], [7.013, 8.221, 18.369], [0.62, 9.394, 25.723], [8.574, 3.26, 19.552], [3.689, 4.23, 17.332], [1.132, 5.844, 18.012], [9.962, 4.463, 18.306], [5.671, 7.817, 20.783], [5.32, 0.545, 13.372], [5.792, 7.48, 11.3], [3.349, 7.724, 19.493], [3.159, 4.305, 20.071], [9.116, 5.82, 15.56], [7.186, 8.965, 22.017], [9.89, 2.3, 16.916], [0.908, 8.338, 16.86], [5.962, 4.317, 17.257], [7.831, 7.23, 16.525], [6.857, 0.495, 18.032], [1.501, 8.864, 13.014], [2.019, 2.24, 16.834], [3.21, 3.32, 15.366], [9.181, 3.355, 14.631], [8.945, 9.318, 13.971], [3.024, 7.308, 16.645], [9.513, 5.451, 12.913], [4.63, 8.108, 15.365], [9.304, 8.574, 17.142], [3.837, 0.723, 19.66], [7.222, 4.98, 13.881], [3.179, 2.569, 18.748], [5.168, 9.486, 19.06], [0.93, 1.937, 19.03], [8.366, 7.778, 20.522], [3.611, 8.48, 11.537]]}, "structure_after_r2SCAN": {"cell_angstrom": [10.5, 10.5, 31.0], "elements": "O Si O O O O Si O O O Si O O O Si O O Si O Si O Si O O O Si O Si Si O Si Si O O O O Si O O O O O Si O O O O O Si Si Si Si O O O O O O O O Si O O Si Si Si O O Si O Si O Hf O O O Hf Hf Hf O O O Hf Hf O O O Hf Hf O O Hf O O O O Hf O O Hf Hf Hf O O O O O O Hf O Hf O O O O O Hf O Hf Hf O Hf O Hf O O O O O O Hf O Hf O O O O O Hf Hf O O O O O Eu O O Lu O O O Eu O Lu Eu Lu O Lu O Lu O Eu O O Eu O O O Lu Eu O O O", "tags": "101011110110010110111010100010111101110000100001001010100100000101101100222222211122122112121111122112221122211121212121212121212211221212111211111111111111111111111111111111", "positions_angstrom": [[5.739, 6.39, 15.55], [9.276, 6.598, 8.988], [1.523, 9.976, 10.857], [2.996, 5.014, 5.27], [6.735, 1.244, 11.351], [10.331, 7.888, 11.986], [8.639, 4.925, 14.058], [10.482, 10.505, 12.743], [1.563, 6.036, 7.002], [8.748, 6.289, 10.47], [8.422, 2.305, 15.343], [9.256, 2.443, 7.555], [2.486, 1.594, 8.995], [6.967, 2.677, 15.971], [8.118, 1.306, 7.444], [9.034, 10.478, 10.532], [4.728, 2.992, 11.945], [5.619, 5.34, 8.542], [4.004, 0.658, 11.197], [3.207, 9.846, 10.653], [0.539, 10.547, 16.823], [3.418, 9.474, 7.525], [2.748, 2.055, 13.304], [8.483, 7.932, 8.469], [2.983, 9.977, 14.076], [4.455, 5.193, 5.973], [5.246, 6.572, 5.611], [1.819, 4.564, 6.338], [0.428, 1.6, 17.07], [4.248, 5.209, 7.631], [3.639, 0.94, 14.13], [1.466, 2.59, 9.807], [2.721, 4.562, 13.184], [8.162, 0.811, 14.801], [0.328, 7.123, 8.934], [5.011, 6.7, 13.124], [10.523, 0.29, 11.15], [2.351, 3.416, 10.852], [0.644, 3.569, 8.842], [4.739, 2.2, 7.688], [10.146, 8.079, 6.56], [4.772, 8.794, 6.949], [9.101, 6.872, 11.95], [6.522, 4.073, 8.022], [7.016, 1.912, 6.41], [3.622, 9.763, 9.127], [6.17, 6.789, 8.069], [6.585, 9.37, 10.297], [5.922, 2.996, 6.931], [5.887, 7.631, 6.696], [7.406, 0.25, 10.191], [8.675, 8.676, 7.044], [4.098, 1.704, 15.498], [8.685, 10.321, 7.092], [0.374, 1.766, 10.648], [0.257, 4.085, 6.235], [2.465, 3.141, 6.859], [7.786, 7.667, 12.524], [2.119, 8.528, 7.378], [7.323, 1.287, 8.859], [10.026, 3.853, 7.688], [3.101, 0.407, 6.792], [5.366, 3.873, 5.671], [5.617, 5.558, 14.082], [0.922, 7.451, 7.44], [5.241, 1.444, 11.889], [4.891, 4.257, 14.687], [9.201, 5.213, 8.089], [3.149, 3.367, 12.234], [5.462, 5.691, 10.112], [3.167, 1.871, 7.54], [7.318, 8.254, 6.206], [9.31, 2.619, 23.699], [7.955, 9.623, 25.159], [2.705, 6.119, 25.169], [7.955, 6.119, 25.161], [9.323, 6.118, 23.692], [6.654, 4.366, 24.798], [9.323, 9.62, 23.69], [5.204, 3.051, 18.746], [6.213, 10.676, 20.015], [-0.316, 8.549, 18.921], [1.408, 7.869, 24.799], [6.66, 7.87, 24.79], [0.373, 8.458, 14.647], [7.897, 0.883, 23.209], [5.505, 2.621, 25.227], [6.162, 0.497, 15.699], [10.022, 7.891, 20.809], [2.647, 4.362, 23.218], [1.212, 10.374, 20.781], [1.4, 0.871, 24.806], [9.196, 6.171, 21.601], [8.774, 0.708, 19.308], [7.619, 5.835, 17.827], [9.288, 9.594, 21.62], [6.96, 1.883, 19.249], [0.253, 2.619, 25.228], [5.176, 4.367, 23.414], [8.374, 4.269, 20.967], [4.993, 4.155, 20.567], [4.071, 6.12, 23.696], [-0.073, 4.367, 23.416], [5.515, 6.124, 25.219], [-0.164, 4.575, 20.028], [1.432, 2.511, 21.076], [2.659, 7.871, 23.215], [5.175, 0.873, 23.414], [4.059, 2.621, 23.706], [4.008, 2.683, 21.565], [2.862, 0.947, 21.117], [3.96, 5.912, 21.554], [5.516, 9.618, 25.22], [6.612, 2.937, 20.947], [5.186, 7.871, 23.402], [1.36, 6.79, 20.998], [6.654, 0.872, 24.798], [9.274, 2.563, 21.612], [4.07, 9.621, 23.698], [8.371, 9.425, 18.389], [2.696, 2.622, 25.187], [3.263, 7.723, 21.033], [7.898, 4.36, 23.21], [1.49, 4.604, 21.088], [0.264, 6.123, 25.223], [3.838, 9.661, 21.601], [2.704, 9.622, 25.17], [6.654, 5.399, 20.687], [-0.073, 0.874, 23.415], [2.646, 0.883, 23.22], [6.493, 6.812, 19.292], [6.68, 9.116, 14.972], [1.402, 4.366, 24.805], [7.947, 2.621, 25.178], [4.665, 9.881, 16.402], [-0.062, 7.87, 23.406], [4.88, 5.832, 18.619], [7.91, 7.872, 23.205], [-0.142, 1.257, 20.479], [2.837, 6.241, 17.872], [6.642, 8.34, 17.873], [0.263, 9.617, 25.222], [8.204, 3.474, 19.036], [3.396, 4.453, 16.946], [0.865, 6.149, 17.622], [9.64, 4.674, 17.747], [5.305, 8.041, 20.362], [5.185, 0.823, 13.456], [5.766, 7.514, 11.176], [3.006, 7.938, 19.07], [2.771, 4.459, 19.596], [8.871, 5.639, 15.497], [6.815, 9.336, 21.573], [9.527, 2.368, 16.576], [0.654, 8.425, 16.725], [5.726, 4.404, 16.912], [7.538, 7.287, 16.189], [6.832, 0.521, 17.552], [1.431, 8.831, 12.884], [1.598, 2.549, 16.436], [2.914, 3.621, 15.043], [8.964, 3.333, 14.221], [8.912, 9.319, 13.934], [2.89, 7.469, 16.34], [9.506, 5.574, 12.877], [4.421, 8.28, 14.91], [8.988, 8.743, 16.581], [3.41, 0.937, 19.192], [7.088, 5.091, 13.622], [2.84, 2.754, 18.276], [4.687, 9.646, 18.605], [0.62, 2.028, 18.652], [7.999, 8.101, 20.032], [3.613, 8.558, 11.548]]}, "run_times": ["melt and quench of 2 cells with the learned potential PET-MAD, 64 runs (174 atoms): 2,977 to 5,186 s each on 4 vCPUs (AMD EPYC, Intel Xeon).", "r²SCAN relaxation in VASP, 128 runs (174 atoms): 2,202 to 7,858 s each on 16 vCPUs (AMD EPYC, Intel Xeon).", "HSE06 single point in VASP, 4 runs (174 atoms): 1,638 to 2,605 s each on 16 vCPUs (AMD EPYC, Intel Xeon)."]}